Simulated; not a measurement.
{"formula": "Rb2ZrCl4F2", "space_group": "C2/m", "property": "band gap", "method": {"name": "HSE06, without phonons or spin–orbit coupling, but for the values that name the coupling", "program": "dft"}, "notes": ["Coordinates of k are in the reciprocal axes of the conventional cell."], "structure": {"cell": {"a": 11.298, "b": 7.149, "c": 5.587, "beta": 100.84}, "sites": [["Rb", "4i", 0.3326, 0, 0.6758], ["Zr", "2a", 0, 0, 0], ["Cl", "8j", 0.0998, 0.2497, 0.7976], ["F", "4i", 0.1395, 0, 0.2735]], "relaxed_in": "r²SCAN+rVV10", "starting_structure": "a calculated one, made by putting other elements into a structure from the Materials Project or the Crystallography Open Database and relaxing it with the learned potential PET-OMat"}, "values": {"band_gap_eV": 5.09, "gap_type": "indirect", "valence_top_at": "zone-boundary point k = (0, 0, 0.5)", "conduction_bottom_at": "Γ", "least_direct_gap_eV": 5.14, "least_direct_gap_at": "Γ", "band_gap_with_spin_orbit_eV": 5.09}, "ground_state": {"method": "r²SCAN+rVV10", "program": "dft", "energy_above_hull_meV_per_atom": 24, "band_gap_eV": 4.15, "magnetic_order": "none"}, "notes_on_the_results": {"notes": ["Spin–orbit coupling doesn't change the gap in r²SCAN on this structure, and so is taken not to change HSE06's."], "on_the_method": {"known_error": "In our tests on ten ionic halides to which it gave 4 to 6 eV, HSE06 was 1.1 to 2.6 eV narrower than the measured band gap."}}, "run_times": {"this_property": ["HSE06 single point with band energies (9 atoms, 36 k-points, bands at 5 k-points): 10 s on 16 vCPUs (Intel Xeon).", "r²SCAN single point, 2 runs (9 atoms): 6 s (48 k-points) and 10 s (192 k-points) on 4 vCPUs (Intel Xeon).", "r²SCAN single point with band energies, 3 runs (9 atoms, 48 k-points): from 7 s (bands at 15 k-points) to 13 s (bands at 97 k-points) on 4 vCPUs (Intel Xeon), summing to 32 s.", "r²SCAN+SOC single point with band energies (9 atoms, 48 k-points, with a search for the band edges over many further k-points): 10 s on 16 vCPUs (Intel Xeon).", "Together these used 8.5 vCPU-minutes.", "Of these, the runs added for a study of the band edges with spin–orbit coupling (methods run: r²SCAN, r²SCAN+SOC) used 5.9 vCPU-minutes.", "A calculation may also rest on runs that weren't added for it."]}}